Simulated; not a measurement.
{"title": "First ligand exchange, on hydroxylated wurtzite ZnO(0001), with 5.6 bridging OH per nm²: In(NMe₂)₃ monomer binds at O–H and loses NMe₂ as HNMe₂", "sort": "first ligand exchange", "process": "Steps of this sort occur in a precursor's half-cycle of atomic layer deposition. These molecules and this surface are one of many combinations that were calculated for comparison, and need not be a working process.", "equation": "O–H* + In(NMe₂)₃ → O–In(NMe₂)₂* + HNMe₂", "notation": "A star marks what is bound to the surface. NMe₂ is dimethylamido. In(NMe₂)₃ arrives as a monomer. Such compounds can form dimers or chains, and the energies leave out what it takes to part those.", "surface": "hydroxylated wurtzite ZnO(0001), with 5.6 bridging OH per nm²", "molecules": ["In(NMe₂)₃, tris(dimethylamido)indium", "HNMe₂, dimethylamine"], "series": [{"series": "on several surfaces: In(NMe₂)₃ monomer binds at X–H and loses NMe₂ as HNMe₂", "what_changes": "the surface", "here": "hydroxylated wurtzite ZnO(0001), with 5.6 bridging OH per nm²"}, {"series": "on hydroxylated wurtzite ZnO(0001), with 5.6 bridging OH per nm²: M(NMe₂)₃ binds at O–H and loses NMe₂ as HNMe₂", "what_changes": "the central atom M", "here": "In (monomer)"}, {"series": "on hydroxylated wurtzite ZnO(0001), with 5.6 bridging OH per nm²: InL₃ binds at O–H and loses L as HL", "what_changes": "the ligand L", "here": "NMe₂ (monomer)"}], "method": {"slab": "The slab was cut from the bulk crystal, with 4 bilayers, of which the lowest 2 are held. It has one OH for every two top Zn, at places that were sought with the learned potential PET-MAD and ranked in r²SCAN+rVV10. Its back has H on half of the O, which fills its bands. The cell has r²SCAN+rVV10's own lattice constants. The slab is undoped, so the field of the crystal's spontaneous polarisation isn't screened by carriers. For this record DFT relaxed all but the 54 held atoms of the slab's 114 (Zn₄₈H₁₂O₅₄), in a periodic cell of 11.17 by 11.17 Å at 120° (1.08 nm²) that is 30 Å high.", "dft": "Plane-wave PAW DFT in our DFT code, with a cutoff of 540 eV (around which the plane waves fade out), the Γ point alone, Gaussian smearing of 0.01 eV and a dipole correction. Each gas is one molecule in a box, at the same cutoff. Structures were converged on r²SCAN+rVV10's own forces, to 0.03 eV/Å unless a doubt says otherwise, by our optimiser, in which a learned potential only chooses the next point. Each energy is then a single point with a search for lower electronic states, magnetic ones included. The values in HSE06-D3(BJ), rev-vdW-DF2 and RPBE are such single points on r²SCAN+rVV10's structures, and not those methods' own minima or saddles. RPBE has no dispersion term, so can put a state that dispersion binds, as it does a large adsorbed molecule, far too high.", "search": "Paths were searched with the potential PET-MAD (PET-MAD-S 1.6, learned from r²SCAN without spin), with D3(BJ) added. From 16 choices of reacting atoms it relaxed 198 poses with the bonds half made, tried to climb from 32 of them to saddles, and drove the bonds from 20 other starts, and found 45 paths, repeats included. The choices were of these sorts: at an OH bonded to three Zn, with that group's own hydrogen; at an OH bonded to three Zn, with the proton of a neighbour, an OH bonded to three Zn; at an O atom bonded to four Zn, with the proton of a neighbour, an OH bonded to three Zn; at an OH bonded to three Zn, with that group's own hydrogen, from a start that also touches an O atom bonded to four Zn; at an OH bonded to three Zn, with that group's own hydrogen, from a start that also touches an OH bonded to three Zn. A second learned potential made 162 further searches for saddles and relaxed 200 poses of the adsorbed gas. 9 of the lowest paths were then tried in DFT. The record gives one that runs downhill from the gas if there is one, and otherwise the lowest, preferring those without side reactions. Each saddle has a negative curvature in DFT, and was followed down on both sides. A lower path, or another reaction altogether, may exist. Any barrier between the gas and the path's start wasn't searched for in DFT.", "zero_point_terms": "They are harmonic, from the vibrations of 15 atoms at and around the reacting bonds, with all the others held. Each is for r²SCAN+rVV10's own states, and needn't suit a method whose value is between others. None is given for a value whose free molecule isn't wholly among those atoms.", "warnings": "The optimiser's points go through the program's interface for dynamics, which can warn of a trajectory's energy whenever the search jumps to an unrelated structure. A real change of electronic state at a given structure shows against its single point, and is then listed as a doubt."}, "known_errors": ["This sort of step missed our check against measurements. Against 4 measured apparent activation energies, of silanes with silica's OH and of water with Al–CH₃, with zero-point terms added, r²SCAN+rVV10 was off by 0.27 eV on average (31% of their mean size), and too low in 2. On the same structures the error was 0.26 eV (30%) in HSE06-D3(BJ), 0.28 eV (33%) in rev-vdW-DF2, 0.48 eV (56%) in RPBE. Of 5 differences over 0.3 eV between those cases, r²SCAN+rVV10 had the right sign in 3, and was off by 0.45 eV (55%) on average. One reference was measured in supercritical CO₂, and one is our slope through two measured rates. No barrier of a metal precursor, or on a nitride, was checked. As a rough test of energies, one molecule's ligand exchanges in r²SCAN+rVV10 released this share of a whole cycle's measured heat, which includes the film's condensation: 72% for Al₂O₃.", "In 97 random steps of this kind, searched with one potential, a second search with twice the tries found a path more than 0.1 eV lower, or one with no barrier, in 16, where barriers averaged 0.9 eV. Three slower ones hadn't ended, and neither search can find a mechanism that wasn't among its routes.", "On our structures, mostly of non-metals, VASP's single points repeated 133 of r²SCAN+rVV10's barriers to 0.008 eV on average (1% of their mean size), and 159 reaction energies to 0.012 eV (1%). A finer k-mesh moved such values by under 0.01 eV on average (under 1%), and by 0.17 eV at most.", "Energies are electronic ones, extrapolated to no smearing, with no zero-point, thermal or entropy terms and no spin–orbit coupling. They hold for this slab and coverage, and the slab's size wasn't varied for this case."], "reacting_bonds": {"site_and_mechanism": "at an OH bonded to three Zn, with that group's own hydrogen, from a start that also touches an OH bonded to three Zn", "bonds_to_form": ["H109–N117", "In115–O103"], "bonds_to_break": ["O103–H109"], "pairs_that_the_search_drew_together": ["In115–O106"], "bonds_free_to_break_or_stay": ["In115–N117"]}, "outcome": "One saddle was found on the path. The path's largest rise is from the path's end to the products apart.", "values": [{"quantity": "barrier", "definition": "The energy of the saddle less that of the path's start.", "eV": {"HSE06-D3(BJ)": 0.28, "rev-vdW-DF2": 0.25, "RPBE": 0.1}, "zero_point_term_to_add_eV": {"r²SCAN+rVV10": -0.01}}, {"quantity": "saddle's energy from the gas", "definition": "The energy of the saddle less that of the reactants apart. It's negative where the saddle lies below the gas's level.", "eV": {"r²SCAN+rVV10": -2.91, "HSE06-D3(BJ)": -2.93, "rev-vdW-DF2": -2.38, "RPBE": -0.36}, "agreement": "The slab's 3 methods with dispersion agree on the sign, and span 0.55 eV, or 19% of r²SCAN+rVV10's value. RPBE, without dispersion, has the same sign as r²SCAN+rVV10."}, {"quantity": "reverse barrier", "definition": "The energy of the saddle less that of the path's end.", "eV": {"r²SCAN+rVV10": 0.38, "HSE06-D3(BJ)": 0.36, "rev-vdW-DF2": 0.41}, "zero_point_term_to_add_eV": {"r²SCAN+rVV10": -0.05}}, {"quantity": "largest rise", "definition": "Each method's own largest rise from one state to a later one, between the reactants and the products, among the states that it calculated. In r²SCAN+rVV10 it's from the path's end to the products apart.", "eV": {"HSE06-D3(BJ)": 0.73, "rev-vdW-DF2": 0.6, "RPBE": 0.1}}, {"quantity": "adsorption energy", "definition": "The energy of the path's start less that of the reactants apart. It's negative where the gas binds, before it reacts. Only places near the reacting sites were searched.", "eV": {"HSE06-D3(BJ)": -3.21, "rev-vdW-DF2": -2.63, "RPBE": -0.46}}, {"quantity": "reaction energy", "definition": "The energy of the products apart less that of the reactants apart. It's negative where the step releases energy. The surface after was relaxed from this path's end, and may not be in its lowest form.", "eV": {"r²SCAN+rVV10": -2.44, "HSE06-D3(BJ)": -2.56, "rev-vdW-DF2": -2.18, "RPBE": -1.37}, "agreement": "The slab's 3 methods with dispersion agree on the sign, and span 0.38 eV, or 16% of r²SCAN+rVV10's value. RPBE, without dispersion, has the same sign as r²SCAN+rVV10."}, {"quantity": "reaction energy before anything leaves", "definition": "The energy of the path's end less that of the reactants apart.", "eV": {"r²SCAN+rVV10": -3.29, "HSE06-D3(BJ)": -3.29, "rev-vdW-DF2": -2.79, "RPBE": -0.73}, "agreement": "The slab's 3 methods with dispersion agree on the sign, and span 0.50 eV, or 15% of r²SCAN+rVV10's value. RPBE, without dispersion, has the same sign as r²SCAN+rVV10."}, {"quantity": "desorption energy of what leaves", "definition": "The energy of the products apart less that of the path's end. It includes the surface's relaxation afterwards, and no barrier to it was searched for.", "eV": {"HSE06-D3(BJ)": 0.73, "rev-vdW-DF2": 0.6, "RPBE": -0.64}}], "rate_constants": {"about": "log₁₀ of rates in s⁻¹ over one saddle at one site, by harmonic transition-state theory. Each takes its method's energies, and r²SCAN+rVV10's quantum vibrations of the atoms that the zero-point terms cover, with those under 50 cm⁻¹ raised to that. The spread is that of the methods with dispersion. It isn't the whole error, since tunnelling, other paths, anharmonic motion and the other atoms' entropy are left out. None is given where a barrier is too low for the theory, or from a molecule that the method binds by under 3kT. They haven't been checked against measurements, and aren't rates of growth or etching.", "tables": [{"of": "From the path's start over the saddle. The molecule can desorb instead, so this doesn't rank gases by how readily they react. The products lie above this saddle, so the whole step can be far slower.", "rates": [{"celsius": 100, "log10_per_second": {"r²SCAN+rVV10": 7.6, "HSE06-D3(BJ)": 8.8, "rev-vdW-DF2": 9.3, "RPBE": 11.2}, "spread_in_decades": 1.7}, {"celsius": 200, "log10_per_second": {"r²SCAN+rVV10": 8.6, "HSE06-D3(BJ)": 9.6, "rev-vdW-DF2": 10.0, "RPBE": 11.5}, "spread_in_decades": 1.4}, {"celsius": 300, "log10_per_second": {"r²SCAN+rVV10": 9.3, "HSE06-D3(BJ)": 10.1, "rev-vdW-DF2": 10.4, "RPBE": 11.7}, "spread_in_decades": 1.1}, {"celsius": 400, "log10_per_second": {"r²SCAN+rVV10": 9.8, "HSE06-D3(BJ)": 10.5, "rev-vdW-DF2": 10.7, "RPBE": 11.8}, "spread_in_decades": 0.9}]}, {"of": "Backwards from the path's end over the saddle. The molecule can desorb instead, so this doesn't rank gases by how readily they react.", "rates": [{"celsius": 100, "log10_per_second": {"r²SCAN+rVV10": 8.2, "HSE06-D3(BJ)": 8.5, "rev-vdW-DF2": 7.8, "RPBE": null}, "spread_in_decades": 0.7}, {"celsius": 200, "log10_per_second": {"r²SCAN+rVV10": 9.1, "HSE06-D3(BJ)": 9.4, "rev-vdW-DF2": 8.8, "RPBE": null}, "spread_in_decades": 0.6}, {"celsius": 300, "log10_per_second": {"r²SCAN+rVV10": 9.8, "HSE06-D3(BJ)": 10.0, "rev-vdW-DF2": 9.5, "RPBE": null}, "spread_in_decades": 0.5}, {"celsius": 400, "log10_per_second": {"r²SCAN+rVV10": 10.2, "HSE06-D3(BJ)": 10.4, "rev-vdW-DF2": 10.0, "RPBE": null}, "spread_in_decades": 0.4}]}]}, "notes": ["A separate search over sites and conformers found no product of this equation alone that lies more than 0.05 eV below this path's.", "The first path began above the adsorbed complex, and had its top at -2.65 eV from the reactants apart in r²SCAN+rVV10. So the potential also drove the step's bonds from that complex, and DFT tried the lowest of those paths. This record gives the second path. The first's last energy is -2.41 eV."], "states": {"about": "All of these are r²SCAN+rVV10's, unless a key names another method. An atom's number is its place in the cell, and a bonded neighbour is any atom within about 1.3 times the sum of the covalent radii, which at a saddle can be a mere contact. Energies count from the surface before the step, with any arriving gas far away. An imaginary wavenumber is from DFT's curvature along a direction that the optimiser's model gave, so its size is a lower limit. Stiff vibrations are the harmonic ones above 1300 cm⁻¹, of the atoms around the reacting bonds alone. A slab's gap and edges are those of the whole thin slab at its k-points, surface states and underside included, so they aren't the material's own. Where a molecule has no bound empty level, its LUMO is a state of its box. The dipole is the whole cell's, and is positive where its positive end is on top.", "in_order": [{"state": "the surface before the step", "is": "a minimum", "lengths_Å": {"O103–H109": 0.96}, "stiff_vibrations_per_cm": [3829, 3830], "bonded_neighbours_Å": {"O103": "H109 0.96, Zn97 2.09, Zn92 2.20, Zn95 2.20", "O106": "H112 0.96, Zn102 2.09, Zn92 2.20, Zn94 2.21", "H109": "O103 0.96"}, "bader_charges_e": {"O103": -1.25, "O106": -1.25, "H109": 0.54}, "gap_eV": {"r²SCAN+rVV10": 1.57, "HSE06-D3(BJ)": 2.86}, "band_edges_from_the_vacuum_eV": {"r²SCAN+rVV10": {"highest_filled": -4.23, "lowest_empty": -2.67}, "HSE06-D3(BJ)": {"highest_filled": -4.99, "lowest_empty": -2.13}}, "dipole_e_Å": 0.35}, {"state": "the arriving gas", "is": "a molecule of InC₆H₁₈N₃", "lengths_Å": {"In115–N117": 2.04}, "bonded_neighbours_Å": {"In115": "N126 2.04, N117 2.04, N135 2.04", "N117": "C118 1.45, C116 1.45, In115 2.04"}, "bader_charges_e": {"In115": 1.54, "N117": -1.2}, "homo_lumo_gap_eV": {"r²SCAN+rVV10": 2.95, "HSE06-D3(BJ)": 3.81}}, {"state": "the path's start", "is": "a minimum", "lengths_Å": {"H109–N117": 3.15, "In115–O103": 2.16, "O103–H109": 0.96, "In115–O106": 2.11, "In115–N117": 2.36}, "stiff_vibrations_per_cm": [3434, 3836], "bonded_neighbours_Å": {"O103": "H109 0.96, Zn97 1.99, In115 2.16", "O106": "H112 0.98, Zn102 1.97, In115 2.11", "H109": "O103 0.96", "In115": "N126 2.07, N135 2.27, N117 2.36, O106 2.11, O103 2.16", "N117": "C116 1.47, C118 1.47, Zn96 2.16, In115 2.36"}, "bader_charges_e": {"O103": -1.23, "O106": -1.28, "H109": 0.55, "In115": 1.81, "N117": -1.13, "sum over the atoms from the gas": 0.08}, "gap_eV": {"r²SCAN+rVV10": 0.39, "HSE06-D3(BJ)": 1.48}, "dipole_e_Å": -0.44, "other_bonds_since_the_reactants": "Zn92–N135 and Zn96–N117 formed, and Zn91–O105, Zn92–O103, Zn92–O106, Zn94–O106, Zn95–O103 and Zn96–O108 parted"}, {"state": "the saddle", "is": "a saddle", "energy_eV": -2.91, "lengths_Å": {"H109–N117": 1.86, "In115–O103": 2.11, "O103–H109": 0.99, "In115–O106": 2.06, "In115–N117": 3.0}, "angles_deg": {"O103–H109–N117": 156, "In115–N117–H109": 50, "H109–O103–In115": 88, "N117–In115–O103": 64}, "imaginary_wavenumber_per_cm": 86, "stiff_vibrations_per_cm": [3328, 3347], "bonded_neighbours_Å": {"O103": "H109 0.99, Zn97 2.00, In115 2.11", "O106": "H112 0.98, Zn102 1.96, In115 2.06", "H109": "O103 0.99", "In115": "N126 2.05, N135 2.20, O106 2.06, O103 2.11", "N117": "C116 1.46, C118 1.46, Zn96 2.04"}, "bader_charges_e": {"O103": -1.26, "O106": -1.29, "H109": 0.59, "In115": 1.79, "N117": -1.16}, "gap_eV": {"r²SCAN+rVV10": 0.7, "HSE06-D3(BJ)": 1.74}, "dipole_e_Å": -0.47, "other_bonds_since_the_reactants": "Zn92–N135 and Zn96–N117 formed, and Zn91–O105, Zn92–O103, Zn92–O106, Zn93–O107, Zn94–O106, Zn95–O103 and Zn96–O108 parted"}, {"state": "the path's end", "is": "a minimum", "energy_eV": -3.29, "lengths_Å": {"H109–N117": 1.05, "In115–O103": 2.01, "O103–H109": 1.73, "In115–O106": 2.11, "In115–N117": 3.42}, "stiff_vibrations_per_cm": [1394, 1522, 2832, 3474], "bonded_neighbours_Å": {"O103": "Zn97 1.91, In115 2.01", "O106": "H112 0.98, Zn102 1.97, In115 2.11", "H109": "N117 1.05", "In115": "O103 2.01, O106 2.11, N126 2.06, N135 2.18", "N117": "H109 1.05, C116 1.47, C118 1.48, Zn96 2.14"}, "bader_charges_e": {"O103": -1.26, "O106": -1.3, "H109": 0.45, "In115": 1.75, "N117": -1.11}, "gap_eV": {"r²SCAN+rVV10": 0.79, "HSE06-D3(BJ)": 1.81}, "dipole_e_Å": -0.4, "other_bonds_since_the_reactants": "Zn92–N135 and Zn96–N117 formed, and Zn91–O105, Zn92–O103, Zn92–O106, Zn93–O107, Zn94–O106, Zn95–O103, Zn96–O104 and Zn96–O108 parted"}, {"state": "the surface after the step", "is": "a minimum", "lengths_Å": {"In115–O103": 1.99, "In115–O106": 2.14}, "stiff_vibrations_per_cm": [3601], "bonded_neighbours_Å": {"O103": "Zn97 1.88, In115 1.99", "O106": "H112 0.97, Zn102 1.96, In115 2.14", "In115": "O103 1.99, O106 2.14, N126 2.06, N135 2.23"}, "bader_charges_e": {"O103": -1.26, "O106": -1.27, "In115": 1.74}, "gap_eV": {"r²SCAN+rVV10": 0.42, "HSE06-D3(BJ)": 1.37}, "band_edges_from_the_vacuum_eV": {"r²SCAN+rVV10": {"highest_filled": -4.64, "lowest_empty": -4.22}, "HSE06-D3(BJ)": {"highest_filled": -5.27, "lowest_empty": -3.9}}, "dipole_e_Å": -0.62, "other_bonds_since_the_reactants": "Zn92–N135 formed, and Zn91–O105, Zn92–O103, Zn92–O106, Zn93–O107, Zn94–O106, Zn95–O103 and Zn96–O108 parted"}, {"state": "the leaving gas", "is": "a molecule of C₂H₇N", "lengths_Å": {"H109–N117": 1.01}, "stiff_vibrations_per_cm": [1477, 3513], "bonded_neighbours_Å": {"H109": "N117 1.01", "N117": "H109 1.01, C116 1.45, C118 1.45"}, "bader_charges_e": {"H109": 0.34, "N117": -1.03}, "homo_lumo_gap_eV": {"r²SCAN+rVV10": 5.15, "HSE06-D3(BJ)": 5.6}}]}, "structures": {"about": "Positions in Å of the reacting groups and the atoms that hold them, with the vacuum along +z. The slab is periodic in its plane, so two bonded atoms may be printed a cell apart. The minima and saddles are r²SCAN+rVV10's.", "the saddle": "Zn92 0.90 8.04 15.54; Zn96 -4.76 7.99 15.91; Zn97 -1.95 9.61 15.30; Zn102 -1.97 6.43 15.30; O103 -1.79 9.68 17.29; O106 -1.49 6.22 17.20; H109 -2.71 9.35 17.46; H112 -1.09 5.33 17.35; In115 -1.07 7.94 18.25; C116 -4.46 9.10 18.78; N117 -4.03 8.09 17.81; C118 -4.10 6.82 18.54; H119 -3.86 9.03 19.70; H120 -5.51 8.97 19.11; H121 -4.33 10.12 18.40; H122 -5.11 6.64 18.94; H123 -3.82 5.98 17.91; H124 -3.42 6.83 19.41; C125 -1.22 6.75 21.06; N126 -0.96 7.95 20.30; C127 -1.27 9.15 21.04; H128 -1.01 5.86 20.47; H129 -2.26 6.68 21.42; H130 -0.57 6.72 21.95; H131 -1.11 10.04 20.43; H132 -2.31 9.18 21.41; H133 -0.61 9.23 21.93; C134 1.56 9.37 18.09; N135 1.01 8.12 17.56; C136 1.78 7.00 18.12; H137 1.53 9.38 19.19; H138 0.98 10.23 17.73; H139 2.61 9.52 17.79; H140 1.73 7.01 19.22; H141 2.84 7.06 17.83; H142 1.38 6.05 17.76", "the path's end": "Zn92 0.94 8.06 15.55; Zn96 -4.81 8.02 15.72; Zn97 -1.93 9.59 15.49; Zn102 -1.90 6.47 15.32; O103 -1.83 9.52 17.40; O106 -1.14 6.35 17.13; H109 -3.22 8.51 17.55; H112 -0.99 5.42 17.39; In115 -0.76 8.07 18.30; C116 -4.69 8.89 18.82; N117 -4.14 8.04 17.75; C118 -3.91 6.71 18.34; H119 -4.15 8.71 19.76; H120 -5.74 8.67 18.99; H121 -4.53 9.95 18.57; H122 -4.84 6.34 18.76; H123 -3.55 6.01 17.59; H124 -3.16 6.78 19.14; C125 -0.63 6.24 20.68; N126 -0.70 7.64 20.31; C127 -1.50 8.39 21.25; H128 -0.03 5.67 19.97; H129 -1.62 5.75 20.75; H130 -0.17 6.13 21.68; H131 -1.58 9.44 20.93; H132 -2.53 8.00 21.37; H133 -1.04 8.38 22.25; C134 1.79 9.53 18.04; N135 1.27 8.25 17.55; C136 2.11 7.17 18.10; H137 1.82 9.56 19.13; H138 1.14 10.36 17.71; H139 2.81 9.74 17.68; H140 2.11 7.19 19.20; H141 3.15 7.26 17.77; H142 1.73 6.20 17.78"}, "run_times": ["search for the step's paths with the learned potential PET-MAD and D3(BJ) (142 atoms): 5,642 s on 16 vCPUs (AMD EPYC).", "first guesses at the step's saddles with the learned potential PET-MAD and D3(BJ) (142 atoms): 612 s on 16 vCPUs (AMD EPYC).", "searches for saddles and their ends with a learned potential, and not DFT, 3 runs (142 atoms): 25 to 411 s each on one shared H100.", "turning groups about their bonds, with no energies: 2 s on 4 vCPUs (Intel Xeon).", "relaxations with a learned potential, and not DFT, 2 runs (132 to 142 atoms): 61 to 73 s each on one shared H100.", "checks of the proposed structures with the learned potential PET-MAD and D3(BJ), 2 runs (142 atoms): 67 to 394 s each on 8 vCPUs (AMD EPYC, Intel Xeon).", "r²SCAN+rVV10 relaxation in our DFT code, with the learned potential PET-MAD choosing the steps, 12 runs (114 to 142 atoms): 48 to 254 s each on 16 vCPUs (AMD EPYC, Intel Xeon).", "r²SCAN+rVV10 single point in our DFT code, with a search for lower electronic states, 18 runs (114 to 142 atoms): 49 to 358 s each on 16 vCPUs (AMD EPYC, Intel Xeon, Intel Xeon 6975P-C).", "r²SCAN+rVV10 relaxation of a molecule in our DFT code, with the learned potential PET-MAD choosing the steps (28 atoms): 374 s on 16 vCPUs (Intel Xeon).", "r²SCAN+rVV10 single point of a molecule in our DFT code, with a search for lower electronic states (28 atoms): 30 s on 16 vCPUs (AMD EPYC).", "r²SCAN+rVV10 search for saddles and their ends in our DFT code, with the learned potential PET-MAD choosing the steps, 2 runs (142 atoms): 400 to 1,897 s each on 16 vCPUs (AMD EPYC).", "search for the lowest product with the learned potential PET-MAD and D3(BJ) (142 atoms): 809 s on 16 vCPUs (AMD EPYC).", "relaxations with the learned potential PET-MAD and D3(BJ) (132 atoms): 79 s on 16 vCPUs (Intel Xeon).", "r²SCAN+rVV10 relaxation of a molecule in our DFT code, with the learned potential PET-MAD choosing the steps, 4 runs (10 atoms): 24 to 41 s each on 8 vCPUs (AMD EPYC, Intel Xeon).", "r²SCAN+rVV10 single point of a molecule in our DFT code, with a search for lower electronic states, 4 runs (10 atoms): 23 to 37 s each on 8 vCPUs (AMD EPYC, Intel Xeon).", "rev-vdW-DF2 single point of a molecule in our DFT code, with a search for lower electronic states (28 atoms): 32 s on 16 vCPUs (Intel Xeon).", "RPBE single point of a molecule in our DFT code, with a search for lower electronic states (28 atoms): 27 s on 16 vCPUs (Intel Xeon).", "HSE06-D3(BJ) single point of a molecule in our DFT code, with a search for lower electronic states (28 atoms): 12 s on one H100.", "rev-vdW-DF2 single point of a molecule in our DFT code, with a search for lower electronic states, 2 runs (10 atoms): 27 to 28 s each on 8 vCPUs (AMD EPYC, Intel Xeon).", "RPBE single point of a molecule in our DFT code, with a search for lower electronic states, 2 runs (10 atoms): 12 to 17 s each on 8 vCPUs (AMD EPYC, Intel Xeon).", "HSE06-D3(BJ) single point of a molecule in our DFT code, with a search for lower electronic states, 2 runs (10 atoms): 25 to 32 s each on 8 vCPUs (AMD EPYC, Intel Xeon).", "rev-vdW-DF2 single point in our DFT code, with a search for lower electronic states (114 atoms): 60 s on 16 vCPUs (AMD EPYC).", "RPBE single point in our DFT code, with a search for lower electronic states (114 atoms): 37 s on 16 vCPUs (AMD EPYC).", "HSE06-D3(BJ) single point in our DFT code, with a search for lower electronic states (114 atoms): 17 s on one H200.", "rev-vdW-DF2 single points on 5 structures in our DFT code, with a search for lower electronic states (142 atoms): 673 s on 16 vCPUs (AMD EPYC).", "RPBE single points on 5 structures in our DFT code, with a search for lower electronic states (142 atoms): 206 s on 16 vCPUs (AMD EPYC).", "HSE06-D3(BJ) single points on 5 structures in our DFT code, with a search for lower electronic states (142 atoms): 79 s on one H100.", "r²SCAN+rVV10 force constants by finite differences in our DFT code, 12 runs (28 to 142 atoms): 199 to 1,876 s each on 16 vCPUs (AMD EPYC, Intel Xeon).", "r²SCAN+rVV10 force constants by finite differences in our DFT code, 2 runs (10 atoms): 105 to 159 s each on 8 vCPUs (AMD EPYC, Intel Xeon).", "search for paths from the adsorbed complex with the learned potential PET-MAD and D3(BJ) (142 atoms): 2,374 s on 8 vCPUs (AMD EPYC).", "r²SCAN+rVV10 search for a saddle in our DFT code, with the learned potential PET-MAD choosing the steps, 2 runs (142 atoms): 111 to 139 s each on 16 vCPUs (AMD EPYC).", "rev-vdW-DF2 single points on 4 structures in our DFT code, with a search for lower electronic states (142 atoms): 291 s on 16 vCPUs (AMD EPYC).", "RPBE single points on 4 structures in our DFT code, with a search for lower electronic states (142 atoms): 231 s on 16 vCPUs (AMD EPYC).", "HSE06-D3(BJ) single points on 4 structures in our DFT code, with a search for lower electronic states (142 atoms): 75 s on one H100."]}